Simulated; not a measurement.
{"formula": "NiFe2Ti3(PO4)6", "space_group": "P1", "property": "band gap", "method": {"name": "HSE06, without phonons or spin–orbit coupling", "program": "dft", "known_error": "In our tests on 44 magnetic insulators of 3d metals, HSE06 missed the measured gap, mostly an edge of absorption, by 0.7 eV on average, and was usually too wide."}, "notes": ["The remaining notes are on the crystal's structure and ground state.", "r²SCAN+U can choose the wrong magnetic order, or give one to a crystal that really has none.", "With a U, an order of the d orbitals can distort a crystal far more than it really does."], "caution": "The crystal's structure or ground state is in some doubt; see the notes after the results.", "values": {"band_gap_eV": 2.41, "gap_type": "direct", "valence_top_at": "Γ", "conduction_bottom_at": "Γ", "least_direct_gap_eV": 2.41, "sizes_of_the_largest_moments_within_atomic_spheres_μB": {"Fe": 3.57, "Ni": 1.74}}, "structure": {"cell": {"a": 8.447, "b": 8.457, "c": 8.495, "alpha": 60.8, "beta": 60.77, "gamma": 60.93}, "sites": [["Ni", "1a", 0, 0, 0], ["Fe", "1a", 0.1383, 0.1367, 0.1398], ["Fe", "1a", 0.6386, 0.6394, 0.6402], ["Ti", "1a", 0.2832, 0.2815, 0.2845], ["Ti", "1a", 0.4967, 0.4949, 0.4957], ["Ti", "1a", 0.7851, 0.7857, 0.7881], ["P", "1a", 0.0958, 0.6821, 0.3935], ["P", "1a", 0.1859, 0.5987, 0.8945], ["P", "1a", 0.3919, 0.0956, 0.6844], ["P", "1a", 0.6005, 0.8929, 0.187], ["P", "1a", 0.6828, 0.3922, 0.0957], ["P", "1a", 0.8932, 0.1852, 0.6004], ["O", "1a", 0.0222, 0.6445, 0.8279], ["O", "1a", 0.0564, 0.1927, 0.404], ["O", "1a", 0.0957, 0.8743, 0.2372], ["O", "1a", 0.1409, 0.5203, 0.3274], ["O", "1a", 0.1573, 0.7519, 0.9532], ["O", "1a", 0.1937, 0.4, 0.055], ["O", "1a", 0.2327, 0.0947, 0.8738], ["O", "1a", 0.2505, 0.6215, 0.4761], ["O", "1a", 0.3301, 0.1408, 0.5197], ["O", "1a", 0.3839, 0.5693, 0.7323], ["O", "1a", 0.402, 0.053, 0.1969], ["O", "1a", 0.4731, 0.251, 0.6266], ["O", "1a", 0.5207, 0.3271, 0.1381], ["O", "1a", 0.5525, 0.899, 0.7], ["O", "1a", 0.5693, 0.7292, 0.3819], ["O", "1a", 0.6212, 0.471, 0.2533], ["O", "1a", 0.6471, 0.8289, 0.0219], ["O", "1a", 0.6945, 0.5562, 0.9018], ["O", "1a", 0.7328, 0.3827, 0.5662], ["O", "1a", 0.7543, 0.9496, 0.1615], ["O", "1a", 0.8281, 0.021, 0.6444], ["O", "1a", 0.8754, 0.2372, 0.0911], ["O", "1a", 0.898, 0.6953, 0.5537], ["O", "1a", 0.9485, 0.1573, 0.7552]], "relaxed_in": "r²SCAN+U (U = 2.4 eV on Ni, 2.5 eV on Fe and 1.4 eV on Ti)", "starting_structure": "a calculated one from the Materials Project"}, "ground_state": {"method": "r²SCAN+U", "program": "dft", "energy_above_hull_meV_per_atom": 18, "band_gap_eV": 1.81, "magnetic_order": "ferrimagnetic", "kind_of_order_is_decided_in_this_method": false}, "notes_on_the_results": {"notes": ["Both edges belong to the minority spin.", "The remaining notes are on the crystal's structure and ground state.", "The crystal's structure is within 0.1 Å of space group R3.", "The crystal's relaxation began in space group R3 with 36 atoms in the primitive cell, and didn't keep that symmetry.", "The magnetic order is undecided, since the lowest states are too close to rank with confidence."]}, "run_times": {"this_property": ["HSE06 single point with band energies (36 atoms, 3×3×3 k-mesh, bands at 7 k-points, spin-polarised): 2.0 min on 32 vCPUs (AMD EPYC)."]}}